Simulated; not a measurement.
{"formula": "BaSrPdAu", "space_group": "Amm2", "property": "Mössbauer parameters", "of": {"nucleus": "197Au"}, "method": {"name": "r²SCAN", "program": "dft", "known_error": "Those of linear gold(I) were 11 to 38% too small, and those of square-planar gold(III) up to 1.9 mm/s off, most of all where the measured one is near zero."}, "notes": ["Spin–orbit coupling is left out, which can move the gradients at and beside Au. In our tests it moved some heavy elements' by next to nothing, and Bi's in Bi₂Se₃ by over half.", "The line was fitted to shifts from −1.47 to +2.45 mm/s, so one outside that range may be further off."], "values": {"sites": {"Au": {"isomer_shift_mm_per_s": null, "quadrupole_splitting_mm_per_s": 2.31, "Vzz_1e21_V_per_m2": 21.5, "asymmetry": 0.26, "Vzz_axis": "along b"}}}, "structure": {"cell": {"a": 4.736, "b": 4.383, "c": 11.677}, "sites": [["Ba", "2a", 0, 0, 0], ["Sr", "2b", 0.5, 0, 0.2773], ["Pd", "2a", 0, 0, 0.7147], ["Au", "2b", 0.5, 0, 0.5705]], "relaxed_in": "r²SCAN", "starting_structure": "a calculated one from the Alexandria database"}, "ground_state": {"method": "r²SCAN", "program": "dft", "energy_above_hull_meV_per_atom": 8, "magnetic_order": "none"}, "notes_on_the_results": {"notes": ["The parameters are for atoms at rest. Velocities are for the γ ray of 77.3 keV. The splitting has the sign of eQVzz, for the ground level's tabulated quadrupole moment Q of +547 mb (Stone, IAEA, INDC(NDS)-0833, 2021).", "At Au the isomer shift comes out as +7.06 mm/s.", "By Löwdin's projections in the DFT code, Au's d orbitals hold 9.69 electrons, and dxy + dx²−y² − (dxz + dyz)/2 − dz² is 0.00, with z along the axis of Vzz. These counts move charge from anions to cations, so they compare only between sites with like neighbours, and to about 0.03 electron. A positive imbalance makes Vzz more positive, but uneven p orbitals, which aren't counted, often outweigh it.", "The isomer shift is against a source in Pt, from the density at the nucleus by a straight line that is fitted to the measured shifts of 12 sites. It misses those by nearly a fifth of their range, so the shift isn't given as a value."]}, "run_times": {"this_property": ["r²SCAN single point with electric field gradients (4 atoms, 8,400 k-points): 6.3 min on 4 vCPUs (Intel Xeon).", "r²SCAN single point with electric field gradients on a coarser k-mesh as a check (4 atoms, 3,234 k-points): 2.0 min on 4 vCPUs (Intel Xeon).", "r²SCAN single point (4 atoms, 1,728 k-points): 55 s on 4 vCPUs (AMD EPYC).", "Together these used 37 vCPU-minutes."]}}